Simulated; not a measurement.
{"formula": "Ac2AsH2Cl", "space_group": "P-3m1", "property": "orbital make-up of the electronic states", "method": {"name": "r²SCAN, with Löwdin's projections of the states", "program": "our DFT code", "known_error": "In our tests on 61 crystals, our DFT code and VASP agreed within 0.05 eV on a centre and 1 point on a share nine times in ten, but another choice of orbitals often changes a share by 10 to 60% of itself, and typically moves a centre by 0.1 eV, or by 0.3 for an early metal's d and 0.7 for a metal's p."}, "notes": ["Our DFT code projects the states on free atoms' orbitals, made orthogonal by Löwdin's method, and our own script averages over energy, so counts and shares are approximate.", "A shell's centre is the mean energy of the middle 80% of its filled states, over all its element's atoms, and its marks are the means around their 10% and 90% points. Its count includes its share of the bonds, so a formally empty shell has one too.", "Energies are from the valence-band top, and states are counted down to −12 eV, or −17 for Ac 6d, As 4s, As 4p and Cl 3p. A shell may have gaps between its marks, so its centre is a mean and needn't be a level. Weight in a distant band can pull a mark far out, and the centre too.", "The shares of the highest filled and the lowest empty state are means over any states that are degenerate with them. Those within 0.3 eV can differ, since a flatter band nearby can outweigh that state.", "The rest of the states lies in shells that aren't named, such as most elements' outer s, or in no orbital, as between the atoms. Most metals' empty p shells aren't projected on, so their neighbours' counts and shares take in part of that weight.", "The d shell of Ac is wide enough to take in part of the neighbours' states, so its weight in the filled states can be too high.", "The f shell of Ac is empty in the free atom, so its count is mixed in from other states, and its weight in the filled states depends much on the projection.", "r²SCAN puts the empty f levels of Ac too low, so their share of the lowest empty states can be too high.", "The values leave out spin–orbit coupling.", "The remaining notes are on the crystal's structure and ground state.", "The gap in r²SCAN is typically 20 to 30% too narrow, by our tests."], "values": {"filled_shells": {"Ac 6d": {"electrons_per_atom": 1.8, "centre_eV": -2.38, "lower_mark_eV": null, "upper_mark_eV": -0.3}, "Ac 5f": {"electrons_per_atom": 0.4, "centre_eV": -1.95, "lower_mark_eV": -6.7, "upper_mark_eV": -0.3}, "As 4s": {"electrons_per_atom": 1.4, "centre_eV": -8.71, "lower_mark_eV": -10.1, "upper_mark_eV": -8.5}, "As 4p": {"electrons_per_atom": 3.8, "centre_eV": -0.68, "lower_mark_eV": -3.1, "upper_mark_eV": -0.3}, "H 1s": {"electrons_per_atom": 1.1, "centre_eV": -2.32, "lower_mark_eV": -3.6, "upper_mark_eV": -0.8}, "Cl 3p": {"electrons_per_atom": 5.3, "centre_eV": -4.84, "lower_mark_eV": -5.2, "upper_mark_eV": -3.7}}, "shares_within_0.3_eV_of_the_valence_band_top_percent": {"As 4p": 58, "Ac 6d": 26, "Ac 5f": 8, "H 1s": 5, "the rest": 2}, "shares_within_0.3_eV_of_the_conduction_band_bottom_percent": {"Ac 6d": 74, "Ac 5f": 10, "As 4p": 2, "As 4s": 1, "H 1s": 1, "the rest": 11}, "shares_of_the_highest_filled_state_percent": {"As 4p": 52, "Ac 5f": 26, "H 1s": 18, "the rest": 3}, "shares_of_the_lowest_empty_state_percent": {"Ac 6d": 79, "Ac 5f": 9, "As 4s": 1, "H 1s": 1, "the rest": 10}}, "structure": {"cell": {"a": 4.327, "c": 8.116}, "sites": [["Ac", "2d", "1/3", "2/3", 0.2371], ["As", "1a", 0, 0, 0], ["H", "2d", "1/3", "2/3", 0.7194], ["Cl", "1b", 0, 0, 0.5]], "relaxed_in": "r²SCAN", "starting_structure": "a calculated one from the Alexandria database"}, "ground_state": {"method": "r²SCAN", "program": "our DFT code", "energy_above_hull_meV_per_atom": 4, "magnetic_order": "none"}, "notes_on_the_results": {"notes": ["Part of Ac 6d lies far down, among the s bands, which pull its lower mark down to −7.6 eV, so that isn't given as a value."]}, "run_times": {"this_property": ["Our DFT code, r²SCAN single point with density of states (6 atoms, 147 k-points, 1,575-point k-mesh for the density of states): 43 s on 4 vCPUs (Intel Xeon)."]}}